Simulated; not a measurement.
{"formula": "C8H12Cd2O11", "space_group": "P-1", "property": "electric field gradients and quadrupole couplings", "method": {"name": "r²SCAN+rVV10", "program": "dft", "known_error": "In our tests on 74 crystals, 83 quadrupole couplings of various elements lay typically 10% from the measured ones, and within 25% four times in five, though small ones can be far off."}, "notes": ["The gradients are for atoms at rest. Vzz is the tensor's principal value of largest size. A coupling is the size of eQVzz/h, for the isotope's tabulated quadrupole moment Q (Stone, IAEA, INDC(NDS)-0833, 2021). A site's number counts its element's sites in the structure's order.", "Our tests had no ²H. Where water or a CH₃, NH₃ or NH₄ group turns, a measured coupling is an average, and can be far smaller.", "The remaining notes are on the crystal's structure and ground state.", "The gap in r²SCAN+rVV10 is typically 20 to 30% too narrow, by our tests."], "caution": "Some of these results are doubtful; see the notes after them.", "structure": {"cell": {"a": 7.433, "b": 7.862, "c": 11.613, "alpha": 72.68, "beta": 86.64, "gamma": 66.64}, "sites": [["Cd", "2i", 0.0111, 0.3211, 0.2672], ["Cd", "2i", 0.39, 0.8555, 0.7409], ["H", "2i", 0.0209, 0.1361, 0.6412], ["H", "2i", 0.0821, 0.1252, 0.9033], ["H", "2i", 0.1268, 0.2803, 0.6142], ["H", "2i", 0.2217, 0.3459, 0.9348], ["H", "2i", 0.234, 0.8522, 0.1663], ["H", "2i", 0.3401, 0.8088, 0.0312], ["H", "2i", 0.3661, 0.4394, 0.8662], ["H", "2i", 0.3474, 0.5734, 0.395], ["H", "2i", 0.3935, 0.0654, 0.1037], ["H", "2i", 0.4113, 0.13, 0.8619], ["H", "2i", 0.4308, 0.2576, 0.6536], ["H", "2i", 0.431, 0.2335, 0.5086], ["C", "2i", 0.0102, 0.8053, 0.9329], ["C", "2i", 0.0252, 0.8911, 0.0308], ["C", "2i", 0.2308, 0.7889, 0.0944], ["C", "2i", 0.2575, 0.634, 0.5602], ["C", "2i", 0.2806, 0.5756, 0.1567], ["C", "2i", 0.3127, 0.959, 0.3777], ["C", "2i", 0.4117, 0.5957, 0.4689], ["C", "2i", 0.4776, 0.7627, 0.4226], ["O", "2i", 0.1338, 0.2398, 0.0747], ["O", "2i", 0.1281, 0.566, 0.5691], ["O", "2i", 0.146, 0.5341, 0.2099], ["O", "2i", 0.1398, 0.7855, 0.8573], ["O", "2i", 0.1426, 0.9749, 0.3557], ["O", "2i", 0.1404, 0.1498, 0.6592], ["O", "2i", 0.2762, 0.3794, 0.8562], ["O", "2i", 0.2663, 0.7296, 0.6286], ["O", "2i", 0.3492, 0.1102, 0.3584], ["O", "2i", 0.4553, 0.4575, 0.1526], ["O", "2i", 0.4671, 0.99, 0.8709]], "relaxed_in": "r²SCAN+rVV10", "starting_structure": "a measured one from the Crystallography Open Database"}, "values": {"sites": {"Cd1": {"Vzz_1e21_V_per_m2": -5.59, "asymmetry": 0.82}, "Cd2": {"Vzz_1e21_V_per_m2": -4.38, "asymmetry": 0.81}, "H1": {"Vzz_1e21_V_per_m2": 3.49, "asymmetry": 0.15, "isotope": "2H", "quadrupole_coupling_size_MHz": 0.241, "highest_NQR_line_MHz": 0.19}, "H2": {"Vzz_1e21_V_per_m2": 2.68, "asymmetry": 0.03, "isotope": "2H", "quadrupole_coupling_size_MHz": 0.185, "highest_NQR_line_MHz": 0.14}, "H3": {"Vzz_1e21_V_per_m2": 3.96, "asymmetry": 0.13, "isotope": "2H", "quadrupole_coupling_size_MHz": 0.274, "highest_NQR_line_MHz": 0.214}, "H4": {"Vzz_1e21_V_per_m2": 3.38, "asymmetry": 0.09, "isotope": "2H", "quadrupole_coupling_size_MHz": 0.234, "highest_NQR_line_MHz": 0.181}, "H5": {"Vzz_1e21_V_per_m2": 2.66, "asymmetry": 0.04, "isotope": "2H", "quadrupole_coupling_size_MHz": 0.184, "highest_NQR_line_MHz": 0.14}, "H6": {"Vzz_1e21_V_per_m2": 2.69, "asymmetry": 0.04, "isotope": "2H", "quadrupole_coupling_size_MHz": 0.186, "highest_NQR_line_MHz": 0.141}, "H7": {"Vzz_1e21_V_per_m2": 3.19, "asymmetry": 0.09, "isotope": "2H", "quadrupole_coupling_size_MHz": 0.221, "highest_NQR_line_MHz": 0.17}, "H8": {"Vzz_1e21_V_per_m2": 2.65, "asymmetry": 0.01, "isotope": "2H", "quadrupole_coupling_size_MHz": 0.183, "highest_NQR_line_MHz": 0.138}, "H9": {"Vzz_1e21_V_per_m2": 3.65, "asymmetry": 0.12, "isotope": "2H", "quadrupole_coupling_size_MHz": 0.252, "highest_NQR_line_MHz": 0.196}, "H10": {"Vzz_1e21_V_per_m2": 3.25, "asymmetry": 0.12, "isotope": "2H", "quadrupole_coupling_size_MHz": 0.224, "highest_NQR_line_MHz": 0.175}, "H11": {"Vzz_1e21_V_per_m2": 2.69, "asymmetry": 0.04, "isotope": "2H", "quadrupole_coupling_size_MHz": 0.186, "highest_NQR_line_MHz": 0.141}, "H12": {"Vzz_1e21_V_per_m2": 2.65, "asymmetry": 0.05, "isotope": "2H", "quadrupole_coupling_size_MHz": 0.183, "highest_NQR_line_MHz": 0.139}, "C1": {"Vzz_1e21_V_per_m2": 4.16, "asymmetry": 0.46}, "C2": {"Vzz_1e21_V_per_m2": -1.14, "asymmetry": 0.25}, "C3": {"Vzz_1e21_V_per_m2": -0.87, "asymmetry": 0.79}, "C4": {"Vzz_1e21_V_per_m2": 3.95, "asymmetry": 0.44}, "C5": {"Vzz_1e21_V_per_m2": 3.97, "asymmetry": 0.43}, "C6": {"Vzz_1e21_V_per_m2": 4.2, "asymmetry": 0.44}, "C7": {"Vzz_1e21_V_per_m2": -0.88, "asymmetry": 0.38}, "C8": {"Vzz_1e21_V_per_m2": 0.84, "asymmetry": 0.72}, "O1": {"Vzz_1e21_V_per_m2": -11.6, "asymmetry": 0.67, "Vzz_axis": "at 89° to its shortest bond (to C)", "isotope": "17O", "quadrupole_coupling_size_MHz": 7.19, "highest_NQR_line_MHz": 2.01}, "O2": {"Vzz_1e21_V_per_m2": -11.1, "asymmetry": 0.67, "Vzz_axis": "at 84° to its shortest bond (to C)", "isotope": "17O", "quadrupole_coupling_size_MHz": 6.88, "highest_NQR_line_MHz": 1.92}, "O3": {"Vzz_1e21_V_per_m2": -14.0, "asymmetry": 0.54, "Vzz_axis": "at 87° to its shortest bond (to C)", "isotope": "17O", "quadrupole_coupling_size_MHz": 8.68, "highest_NQR_line_MHz": 2.48}, "O4": {"Vzz_1e21_V_per_m2": -11.1, "asymmetry": 0.79, "Vzz_axis": "at 88° to its shortest bond (to C)", "isotope": "17O", "quadrupole_coupling_size_MHz": 6.87, "highest_NQR_line_MHz": 1.88}, "O5": {"Vzz_1e21_V_per_m2": -11.0, "asymmetry": 0.63, "Vzz_axis": "at 88° to its shortest bond (to C)", "isotope": "17O", "quadrupole_coupling_size_MHz": 6.82, "highest_NQR_line_MHz": 1.92}, "O6": {"Vzz_1e21_V_per_m2": -15.4, "asymmetry": 0.62, "Vzz_axis": "at 87° to the line to its nearest atom, an H", "isotope": "17O", "quadrupole_coupling_size_MHz": 9.52, "highest_NQR_line_MHz": 2.68}, "O7": {"Vzz_1e21_V_per_m2": 11.1, "asymmetry": 1.0, "isotope": "17O", "quadrupole_coupling_size_MHz": 6.88, "highest_NQR_line_MHz": 1.82}, "O8": {"Vzz_1e21_V_per_m2": -11.0, "asymmetry": 0.97, "isotope": "17O", "quadrupole_coupling_size_MHz": 6.81, "highest_NQR_line_MHz": 1.81}, "O9": {"Vzz_1e21_V_per_m2": -10.5, "asymmetry": 0.93, "Vzz_axis": "at 90° to its shortest bond (to C)", "isotope": "17O", "quadrupole_coupling_size_MHz": 6.48, "highest_NQR_line_MHz": 1.73}, "O10": {"Vzz_1e21_V_per_m2": -10.5, "asymmetry": 0.92, "Vzz_axis": "at 86° to its shortest bond (to C)", "isotope": "17O", "quadrupole_coupling_size_MHz": 6.53, "highest_NQR_line_MHz": 1.75}, "O11": {"Vzz_1e21_V_per_m2": -14.0, "asymmetry": 0.73, "Vzz_axis": "at 86° to the line to its nearest atom, an H", "isotope": "17O", "quadrupole_coupling_size_MHz": 8.68, "highest_NQR_line_MHz": 2.4}}}, "ground_state": {"method": "r²SCAN+rVV10", "program": "dft", "energy_above_hull_meV_per_atom": 87, "magnetic_order": "none"}, "notes_on_the_results": {"notes": ["By Löwdin's projections, O11's p orbital along the axis of Vzz holds 1.95 electrons, and the two across it 1.59 each on average; O3's p orbital along the axis of Vzz holds 1.85 electrons, and the two across it 1.53 each on average; O6's p orbital along the axis of Vzz holds 1.97 electrons, and the two across it 1.58 each on average. These counts move charge from anions to cations, so they compare only between sites with like neighbours, and to about 0.03 electron. In our tests such counts followed large changes of a gradient, but not always those of about 10%.", "Where the asymmetry is near 1, Vzz's sign and axis say little."]}, "run_times": {"this_property": ["r²SCAN+rVV10 single point with electric field gradients (66 atoms, 75 k-points): 36 s on 16 vCPUs (AMD EPYC).", "r²SCAN+rVV10 single point (66 atoms, 75 k-points): 62 s on 16 vCPUs (AMD EPYC).", "Together these used 26 vCPU-minutes."]}}